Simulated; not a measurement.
{"formula": "CuZnGe2O6", "space_group": "C2/c", "property": "magnetic ordering temperature, exchange couplings and magnons", "method": {"name": "r²SCAN+U (U = 3 eV on Cu) fit to collinear orders' energies, with a classical Monte Carlo", "program": "The DFT code and UppASD 6.0.2", "known_error": "Our tests had too few crystals with such spins to give its error."}, "notes": ["These values belong to the calculated collinear order, which may well not be the real one, and another order would have others.", "The couplings are from the energies of collinear orders, with the relaxed crystal held. 14 runs were made, in cells of up to 40 atoms. The k-meshes have 24 to 45 points.", "Without a U, this fit gave KCuF₃ five times its measured temperature, so with spins on Cu its temperatures may be far too high.", "The model leaves out anisotropy, which can hold a collinear order against a small gain.", "The Curie–Weiss temperature is much rougher than an ordering temperature, and can have the wrong sign where couplings compete.", "A coupling's neighbours are the number of such pairs that an atom of its first site has, on average.", "With the same couplings, quantum spins S would have mean-field and Curie–Weiss temperatures (S + 1)/S times as large as these classical ones.", "With a U the couplings and magnons may still be too strong. Classical spins order too low, which can hide that in the temperature.", "The remaining notes are on the crystal's structure and ground state.", "In our tests on ten oxides and oxychlorides of divalent Cu, the gap in r²SCAN with a U missed measured ones by 0.4 eV on average, and was from 1.0 too narrow to 0.4 too wide.", "r²SCAN+U can choose the wrong magnetic order, or give one to a crystal that really has none."], "caution": "Some of these results are doubtful; see the notes after them.", "values": {"neel_temperature_K": null, "mean_field_temperature_K": null, "curie_weiss_temperature_K": -5.0, "model_keeps_the_order": false, "magnon_bandwidth_meV": null, "mean_spins_with_what_they_induce_μB": {"Cu": 1.0}, "chief_couplings": [{"pair": "Cu–Cu", "distance_Å": 3.12, "neighbours": 2, "spins": "opposed", "J_meV": 0.15}, {"pair": "Cu–Cu", "distance_Å": 5.14, "neighbours": 2, "spins": "parallel", "J_meV": 0.05}, {"pair": "Cu–Cu", "distance_Å": 5.68, "neighbours": 2, "spins": "opposed", "J_meV": -0.88}, {"pair": "Cu–Cu", "distance_Å": 6.76, "neighbours": 4, "spins": "parallel", "J_meV": 0.02}]}, "structure": {"cell": {"a": 9.838, "b": 9.288, "c": 5.144, "beta": 105.68}, "sites": [["Cu", "4e", 0, 0.0953, 0.25], ["Zn", "4e", 0, 0.7395, 0.25], ["Ge", "8f", 0.2009, 0.408, 0.2847], ["O", "8f", 0.1135, 0.0922, 0.6214], ["O", "8f", 0.1192, 0.2585, 0.1156], ["O", "8f", 0.1438, 0.4362, 0.5809]], "relaxed_in": "r²SCAN+U (U = 3 eV on Cu)", "starting_structure": "a calculated one from the Alexandria database"}, "ground_state": {"method": "r²SCAN+U", "program": "dft", "energy_above_hull_meV_per_atom": 47, "magnetic_order": "antiferromagnetic"}, "notes_on_the_results": {"notes": ["They are fitted to E = −Σ J e·e over pairs of unit vectors, so a positive J favours parallel spins. There are 5 couplings, out to 6.8 Å, which take in those of longer bonds. Of the couplings, 1 is too small to tell from none, and taken as none. The fit misses the energies by 0.01 meV per spin, where those energies span 2.1 meV per spin. One of the orders lies 0.26 meV per spin below the calculated order.", "All of one atom's couplings add up to: Cu +1.61 meV. In such a sum each counts as positive where it favours this order. In the model, parallel spins lie 1.5 meV per spin above this order, with the structure held.", "Cooled in UppASD, the model ends in another collinear order, 0.25 meV per spin below this order. That gain is 23.4% of the cooled state's energy. In that state the Cu–Cu pairs at 3.12 Å that are opposed in this order have a mean cosine of +1.00, and the Cu–Cu pairs at 6.76 Å that are parallel in this order have a mean cosine of −1.00.", "In a classical Monte Carlo (UppASD) the cooled state orders at 4.0 K, against 8.1 K in mean field. Since that state isn't the collinear order that was calculated, neither of its temperatures is given as a value."]}, "run_times": {"this_property": ["r²SCAN+U single point, 2 runs (20 atoms, 45 k-points, spin-polarised): 27 to 44 s each on 4 vCPUs (Intel Xeon).", "r²SCAN+U single point, 12 runs (40 atoms, 24 k-points, spin-polarised): 11 to 34 s each on 16 vCPUs, summing to 3.7 min.", "UppASD, classical Heisenberg Monte Carlo temperature scan with the model's ground state (2 spins and 10 couplings per cell, supercells of some thousands of spins): 35 s on 16 vCPUs (AMD EPYC).", "Together these used 73 vCPU-minutes."]}}